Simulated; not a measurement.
{"formula": "TiNi3Ge2", "space_group": "P6_3/mmc", "property": "relaxed structure and formation energy", "method": {"name": "r²SCAN", "program": "dft", "known_error": "On alloys and other crystals with few anions or none in our tests, it missed measured formation enthalpies by 0.05 eV per atom and volumes by 1.5% on average. Its competing phases and elements may have used any of our builds. Put on one zero, their energies agreed within 0.13 meV per atom in nine of ten, but about one magnetic run in fifty ended in another state."}, "notes": ["A learned potential took the relaxation's first steps, and DFT finished it. No distortion of lower symmetry was looked for, except any that an order of spins or orbitals brings, so the crystal may be unstable against one.", "The hull is built from a list of measured and predicted phases of these elements, in the same method. Most of those were relaxed by a learned potential and then loosely by DFT, which in a few left the potential's cell as it was.", "In our tests the cohesive energies of 22 transition metals missed by 0.4 eV per atom on average, and a compound carries its elements' errors in proportion.", "The states at the Fermi level are averaged over about 0.1 eV.", "A label such as Ni1 counts that element's sites, in the structure's order.", "The formation energy is relative to ω-Ti (lower in r²SCAN than its usual form), ferromagnetic fcc Ni and diamond Ge.", "Our list of phases has no other structure of this formula, so none was compared."], "values": {"formation_energy_eV_per_atom": -0.424, "energy_above_hull_meV_per_atom": 81, "cohesive_energy_eV_per_atom": 4.82, "band_gap_eV": 0.0, "states_at_fermi_level_per_eV_per_atom": 0.68, "unenhanced_sommerfeld_coefficient_mJ_per_K2_per_mol_of_atoms": 1.6, "density_g_per_cm3": 8.14, "volume_Å3_per_atom": 12.56, "magnetic_order": "none", "dimensions_of_bonding": 3, "is_polar": false, "nearest_neighbours_Å": {"Ni–Ge": 2.33, "Ti–Ni": 2.65}, "neighbours": {"Ti": "8 Ni (6 at 2.65 and 2 at 2.71 Å) and 6 Ge at 2.82 Å", "Ni1": "6 Ge at 2.56 Å, 6 Ni at 2.71 Å and 2 Ti at 2.71 Å", "Ni2": "4 Ge (3 at 2.33 and 1 at 2.50 Å), 4 Ni (1 at 2.60 and 3 at 2.71 Å) and 3 Ti at 2.65 Å", "Ge": "7 Ni (3 at 2.33, 1 at 2.50 and 3 at 2.56 Å) and 3 Ti at 2.82 Å"}, "shortest_distances_of_other_pairs_Å": {"Ge–Ge": 3.18}, "lowest_mixture_of_other_formulas": [{"formula": "TiNiGe", "space_group": "F-43m", "share_of_atoms": 0.5, "formation_energy_eV_per_atom": -0.749, "structure_is_by_analogy": true}, {"formula": "Ni5Ge3", "space_group": "C2/c", "share_of_atoms": 0.333, "formation_energy_eV_per_atom": -0.27, "structure_is_from": "the Materials Project"}, {"formula": "Ni3Ge", "space_group": "Pm-3m", "share_of_atoms": 0.167, "formation_energy_eV_per_atom": -0.244, "structure_is_from": "the Materials Project"}], "energy_above_that_mixture_meV_per_atom": 81}, "structure": {"cell": {"a": 4.006, "c": 10.842}, "sites": [["Ti", "2b", 0, 0, 0.25], ["Ni", "2a", 0, 0, 0], ["Ni", "4f", "1/3", "2/3", 0.1299], ["Ge", "4f", "1/3", "2/3", 0.601]], "relaxed_in": "r²SCAN", "before_relaxation": {"source": "a calculated one from the Alexandria database", "space_group": "P6_3/mmc", "cell": {"a": 4.05, "c": 10.929}, "sites": [["Ti", "2b", 0, 0, 0.25], ["Ni", "2a", 0, 0, 0], ["Ni", "4f", "1/3", "2/3", 0.1307], ["Ge", "4f", "1/3", "2/3", 0.6027]]}}, "notes_on_the_results": {"notes": ["No lower state came from starting with parallel or opposed spins."]}, "run_times": {"relaxation_and_ground_state": ["The learned potential PET-OMat, first guess at the structure, which DFT may not use (12 atoms): 12 s on 4 vCPUs (Intel Xeon).", "r²SCAN single point, 8 runs (12 atoms): from 14 s (324 k-points, light settings) to 47 s (324 k-points, spin-polarised, light settings) on 4 vCPUs (Intel Xeon), summing to 3.6 min.", "r²SCAN single point, 3 runs (24 atoms, spin-polarised, light settings): from 12 s (162 k-points) to 57 s (200 k-points) on 16 vCPUs, summing to 1.9 min.", "r²SCAN relaxation (12 atoms, 324 k-points, 6 steps): 5 s on 16 vCPUs (AMD EPYC).", "r²SCAN single point with band energies (12 atoms, 400 k-points, bands at 128 k-points): 12 s on 16 vCPUs (Intel Xeon).", "Together these used 49 vCPU-minutes."]}}